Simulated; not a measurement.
{"formula": "Pb0.486Sn0.514Te", "space_group": "Fm-3m", "property": "random alloy", "of": {"alloy": "Pb1-xSnxTe", "x": 0.514}, "method": {"name": "r²SCAN+rVV10 on a special quasirandom cell of 70 atoms, at 0 K and without the entropy of mixing; the gap is HSE06's without spin–orbit coupling, self-consistent on one k-point, plus what a dense mesh adds in the end members, and with degenerate band edges averaged", "program": "The DFT code, and icet 4.0 for the arrangement", "known_error": "In our tests on 56 compounds of Tl, Pb or Bi, HSE06 without spin–orbit coupling missed the measured gap by 0.5 eV on average, and was usually too wide."}, "notes": ["The distances are means over each shared site's 6 nearest atoms.", "The formation energy is relative to fcc Pb, grey Sn and trigonal Te."], "structure": {"cell": {"a": 6.416}, "sites": [[{"Pb": 0.486, "Sn": 0.514}, "4a", 0, 0, 0], ["Te", "4b", 0.5, 0.5, 0.5]], "relaxed_in": "r²SCAN+rVV10", "starting_structure": "one between the relaxed PbTe and SnTe, both begun in the structure of PbTe, which is a measured one from the Crystallography Open Database"}, "values": {"band_gap_eV": 0.64, "band_gap_with_spin_orbit_eV": null, "gap_type": "direct", "valence_top_at": "L", "conduction_bottom_at": "L", "bowing_at_this_x_eV": null, "end_members_gaps_in_this_structure_eV": {"PbTe": 1.15, "SnTe": 0.17}, "mixing_energy_meV_per_atom": 4.2, "interaction_parameter_eV_per_shared_site": 0.034, "formation_energy_eV_per_atom": -0.379, "density_g_per_cm3": 7.28, "volume_Å3_per_atom": 33.01, "volume_above_vegards_law_percent": 0.4, "mean_nearest_neighbour_distances_Å": {"Pb–Te": 3.23, "Sn–Te": 3.19}}, "ground_state": {"method": "r²SCAN+rVV10", "program": "dft", "energy_above_hull_meV_per_atom": 4}, "notes_on_the_results": {"notes": ["The gap with spin–orbit coupling has no value, since the coupling may have inverted r²SCAN+rVV10's bands, whose gap is 0.51 eV without it. Taken as it stands, the coupling's change of −0.34 eV would give 0.30 eV.", "The bowing has no value, since SnTe's gap is so narrow that its bands may be inverted. Taken as they stand, the gaps would give 0.03 eV.", "The structure is the supercell's average, in PbTe's symmetry, and the atoms lie up to 0.13 Å from its sites. A learned potential took the relaxation's first steps, and DFT finished it."]}, "run_times": {"this_property": ["r²SCAN+rVV10 single point, 4 runs (2 atoms): from 5 s (5×5×5 k-mesh, spin-polarised) to 10 s (8×8×8 k-mesh) on 4 vCPUs, summing to 29 s.", "r²SCAN+rVV10 relaxation (2 atoms, 5×5×5 k-mesh, 5 steps): 11 s on 4 vCPUs (Intel Xeon).", "r²SCAN+rVV10 single point with band energies, 2 runs (2 atoms, 5×5×5 k-mesh): 6 s (bands at 13 k-points) and 7 s (bands at 47 k-points) on 4 vCPUs (Intel Xeon).", "r²SCAN+rVV10+SOC single point with band energies, 2 runs (2 atoms, 5×5×5 k-mesh): 5 s (with a search for the band edges over many further k-points) and 10 s (bands at 9 k-points) on 4 vCPUs (Intel Xeon).", "The learned potential PET-MAD, first guess at the structure, which DFT may not use (2 atoms): 9 s on 4 vCPUs (AMD EPYC).", "r²SCAN+rVV10 single point, 3 runs (2 atoms): from 5 s (5×5×5 k-mesh, spin-polarised) to 10 s (280 k-points) on 4 vCPUs (Intel Xeon), summing to 20 s.", "r²SCAN+rVV10 relaxation (2 atoms, 7×7×7 k-mesh, 4 steps): 7 s on 4 vCPUs (Intel Xeon).", "r²SCAN+rVV10 relaxation (70 atoms, 2×2×2 k-mesh, 7 steps): 5.3 min on 16 vCPUs (Intel Xeon).", "r²SCAN+rVV10 single point with band energies, 5 runs (2 atoms): from 5 s (7×7×7 k-mesh, bands at 11 k-points) to 8 s (7×7×7 k-mesh, bands at 377 k-points) on 4 vCPUs (Intel Xeon), summing to 29 s.", "r²SCAN+rVV10 single point with band energies (70 atoms, 1 k-point, bands at 4 k-points): 36 s on 16 vCPUs (Intel Xeon).", "The learned potential PET-MAD, relaxations of the shaken end members, with the choice of their supercell (70 atoms): 39 s on 4 vCPUs (AMD EPYC).", "HSE06 single point with band energies, 4 runs (2 atoms, bands at 3 k-points): from 7 s (6×6×6 k-mesh) to 9 s (35 k-points) on 16 vCPUs (Intel Xeon), summing to 32 s.", "icet and the learned potential PET-MAD, search for a special quasirandom structure, and its relaxation to start DFT from (70 atoms): 30 s on 4 vCPUs (Intel Xeon).", "r²SCAN+rVV10+SOC single point with band energies, 2 runs (2 atoms, 35 k-points, bands at 3 k-points): 8 to 10 s each on 4 vCPUs (Intel Xeon).", "r²SCAN+rVV10+SOC single point with band energies (70 atoms, 1 k-point, bands at 1 k-point): 2.7 min on 16 vCPUs (Intel Xeon).", "HSE06 single point with unfolded bands (70 atoms, 1 k-point, bands at 1 k-point): 13 min on 32 vCPUs (Intel Xeon).", "Together these used 9.5 vCPU-hours.", "Of these, the runs added for a random alloy's supercell (methods run: r²SCAN+rVV10, a learned potential, HSE06, r²SCAN+rVV10+SOC) used 9.5 vCPU-hours.", "A calculation may also rest on runs that weren't added for it.", "Its runs, timed or not, include those on its pure end members."]}}